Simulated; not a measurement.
{"fragment": "I", "formula": "I", "covered_by": "Si*, 16 in the cell, or 11.8 a nm²", "face": "Mo₃Si(110)", "about": "Part of a network of reactions for the thermal atomic layer deposition of Mo3Si on itself. The slab was cut from the crystal at rev-vdW-DF2's lattice (a = 4.891 Å), and is 6.7 Å thick, with its lowest 44% of atoms held and Si outermost. In rev-vdW-DF2 it had the lowest surface energy of 15 endings of 5 low-index faces that aren't polar, each in its smallest cell, at chemical potentials midway between those of the film's equilibria with its two neighbouring solids. In rev-vdW-DF2's tests of this slab with Cl, CO and an adatom, a finer k-mesh than the energies' moved an energy of adsorption by up to 0.008 eV (0.5%), a wider cell (where the site was the same) by 0.005 eV (0.3%), and more held layers by 0.05 eV (3.1%), where the percentages are of those energies' mean size.", "method": "Plane-wave PAW DFT in our DFT code. rev-vdW-DF2 made the structures and vibrations, from starts that learned potentials proposed, and r²SCAN+rVV10, optB88-vdW and RPBE are single points on those structures. optB88-vdW is close kin to rev-vdW-DF2, so their agreement shows little. RPBE has no dispersion, so it binds large fragments too weakly, to the slab and to each other. A star marks what is adsorbed. Energies are electronic, with no zero-point energy unless they say so. PET-MAD ran with D3 dispersion. The slab is Mo48Si24, with its lowest 32 atoms held, in a cell of 1.35 nm² by 25 Å, with a dipole correction. Its k-mesh is 2×2 shifted for structures and 3×3 shifted for energies, which are extrapolated from a Gaussian smearing of 0.2 eV. Each energy had a search for lower electronic states. rev-vdW-DF2's also tested for a magnet, and the other methods have spin only where it found one. In a bond or a structure the slab's atoms are marked (s) and the layer's (l), and z is from the slab's highest atom under the layer alone. Atoms count as bonded within 1.22 times the sum of their covalent radii plus 0.1 Å, and hollows of different stacking aren't told apart. Wavenumbers are with the slab held still, so by the reduced mass the stretch of a bond to one of its atoms is too low, by up to about half where that atom is much the lighter. The layer is held still too, so the stretch of a heavy atom's bond to one of its light atoms can be several times too low. The layer serves as the surface. Its atoms stay near their places in the lowest arrangement found in which all touch the slab, and none of the slab's moves by over about 1.8 Å. Each energy is taken against that layer alone. Whatever the equation names is added to the whole layer. Whether such a layer would form, or last at a process's temperature, isn't tested here.", "the_layer_alone_in_rev-vdW-DF2": {"copies_by_their_bonds": {"Si to 2 Mo and 2 Si": 10, "Si to 3 Mo and 2 Si": 4, "Si to 1 Mo and 1 Si": 2}, "contacts_of_bonding_length_between_copies": {"Si–Si": 18}}, "known_errors": ["Against 9 binding energies of H, O and small molecules on Ru, Rh and Ir, derived from measurements, the mean absolute error was 0.33 eV (29% of the mean size) in rev-vdW-DF2, 0.49 (43%) in r²SCAN+rVV10, 0.33 (29%) in optB88-vdW and 0.29 (25%) in RPBE. In rev-vdW-DF2, all of them were too strong. RPBE's error is mostly that of NH₃ and two alkanes, which it binds too weakly or not at all. In rev-vdW-DF2, 7 differences between them of over 0.2 eV (0.61 on average) were 25% off, and 100% had the right sign. So rev-vdW-DF2 missed our pass mark (0.2 eV and 25%, with differences under 50% off and 85% right in sign). Trends between faces are barely tested. No measured case had a halogen, a precursor or a large ligand, or was on Mo or a compound.", "That check is of clean faces. Among spectators only two values were checked, water's binding among O on Ru and CO's barrier to burning among O on Rh (with 0.44 of a layer, against the measured 0.5), and the mean absolute error was 0.18 eV (20% of the mean size) in rev-vdW-DF2, 0.33 (37%) in r²SCAN+rVV10, 0.18 (21%) in optB88-vdW and 0.27 (30%) in RPBE. These are too few for a pass.", "A lower arrangement may exist. A fragment that is no step's reactant has seldom had such a start.", "Of 161 random states and tops on covered faces, a search twice as long from another seed found one lower by over 0.1 eV for 29 (18%), by 1.12 eV at most, and only a higher one for 25. It found one for 1 of the 2 that had none.", "In 14 random cases with no spin in the narrower cells, VASP's r²SCAN+rVV10 gave the saddles' heights over their two ends within 0.008 eV of this program's on average (1.0% of their mean size), and 0.04 eV at worst."], "search": "The learned potential PET-MAD relaxed 32 starts. Another learned potential relaxed the lowest again, with more starts. DFT relaxed 4 of the proposed structures.", "reaction": "I(g) → I*", "its_energy_eV": {"covered": {"rev-vdW-DF2": -2.53, "r²SCAN+rVV10": -2.6, "optB88-vdW": -2.45, "RPBE": -2.15, "range": "0.45 eV, 18% of their mean size (0.15 eV without RPBE)", "signs": "agree"}, "clean": {"rev-vdW-DF2": -2.56, "r²SCAN+rVV10": -2.55, "optB88-vdW": -2.55, "RPBE": -2.02}}, "rise_from_the_clean_face_eV": {"rev-vdW-DF2": 0.03, "r²SCAN+rVV10": -0.04, "optB88-vdW": 0.1, "RPBE": -0.13, "range": "0.23 eV, of values near zero (0.14 eV without RPBE)", "signs": "differ"}, "in_rev-vdW-DF2": {"bonded": "I to 1 Si", "bonded_on_the_clean_face": "I to 1 Mo and 1 Si", "bonds_to_the_slab_Å": {"I1–Si(l)": [2.5]}, "bader_charge_e": -0.43, "work_function_eV": {"the_layer_alone": 4.67, "with_it": 4.85}, "structure_Å": "I1 0.00 0.00 4.55; Si(l) 0.43 -0.84 2.23"}, "doubts": ["Some of these results are doubtful; see the notes after them."], "notes_on_the_results": {"doubts": ["I* moves distant atoms of the slab or the layer by up to 0.56 Å, so its energy may include a change of the face itself."]}, "run_times": ["a search for a fragment's layers with the learned potential PET-MAD (104 atoms): 2,033 s on 16 vCPUs (AMD EPYC).", "anneals by molecular dynamics, and relaxations with a learned potential, and not DFT (88 atoms): 132 s on one shared H100.", "relaxations with a learned potential, and not DFT, 2 runs (88 to 89 atoms): 1 to 5 s each on one shared H100.", "rev-vdW-DF2 relaxation of a slab in our DFT code, 9 runs (88 to 89 atoms): 68 to 510 s each on 16 vCPUs (AMD EPYC, Intel Xeon).", "rev-vdW-DF2 single point on a slab in our DFT code, with a search for lower electronic states, 4 runs (88 to 89 atoms): 18 to 658 s each on 16 vCPUs (AMD EPYC, Intel Xeon).", "a search for a fragment's poses with the learned potential PET-MAD (89 atoms): 69 s on 16 vCPUs (Intel Xeon).", "r²SCAN+rVV10 single point on a slab in our DFT code, with a search for lower electronic states, 2 runs (88 to 89 atoms): 165 to 576 s each on 16 vCPUs (AMD EPYC, Intel Xeon).", "optB88-vdW single point on a slab in our DFT code, with a search for lower electronic states, 2 runs (88 to 89 atoms): 92 to 116 s each on 16 vCPUs (Intel Xeon).", "RPBE single point on a slab in our DFT code, with a search for lower electronic states, 2 runs (88 to 89 atoms): 59 to 85 s each on 16 vCPUs (AMD EPYC, Intel Xeon).", "rev-vdW-DF2 force constants of an adsorbate by finite differences in our DFT code (89 atoms): 99 s on 16 vCPUs (AMD EPYC)."]}